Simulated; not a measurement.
{"formula": "Sc2ZrCo2", "space_group": "C2/c", "property": "relaxed structure and formation energy", "method": {"name": "r²SCAN", "program": "dft", "known_error": "On magnetic metals in our tests, it missed measured formation enthalpies by 0.08 eV per atom and volumes by 2% on average. Its competing phases and elements may have used any of our builds. Put on one zero, their energies agreed within 0.13 meV per atom in nine of ten, but about one magnetic run in fifty ended in another state."}, "notes": ["A learned potential took the relaxation's first steps, and DFT finished it. No distortion of lower symmetry was looked for, except any that an order of spins or orbitals brings, so the crystal may be unstable against one.", "The hull is built from a list of measured and predicted phases of these elements, in the same method. Most of those were relaxed by a learned potential and then loosely by DFT, which in a few left the potential's cell as it was.", "In our tests the cohesive energies of 22 transition metals missed by 0.4 eV per atom on average, and a compound carries its elements' errors in proportion.", "The states at the Fermi level are averaged over about 0.1 eV.", "The formation energy is relative to hcp Sc (ferromagnetic in r²SCAN, unlike the real metal; the moments lower that metal by about 40 meV per Sc atom), ω-Zr (lower in r²SCAN than its usual form) and ferromagnetic fcc Co (lower in r²SCAN than its usual form).", "Our list of phases has no other structure of this formula, so none was compared.", "r²SCAN puts the magnetic metals Cr, Fe and Co too low in energy beside many of their compounds, so one that has been made can seem unstable, most of all where that element is among its competing phases. In our tests, the formation energies of CoSb, Co₂P, Zr₂Co, HfCo₂, FeGe, FeSi and Cr₃Si lay about 0.1 to 0.2 eV per atom above measured ones, but those of Pt's alloys with Cr or Fe (CrPt₃, FePt, FePt₃ and Fe₃Pt) lay about as far below."], "caution": "Some of these results are doubtful; see the notes after them.", "values": {"formation_energy_eV_per_atom": -0.125, "energy_above_hull_meV_per_atom": 151, "cohesive_energy_eV_per_atom": 4.76, "band_gap_eV": 0.0, "states_at_fermi_level_per_eV_per_atom": 0.8, "unenhanced_sommerfeld_coefficient_mJ_per_K2_per_mol_of_atoms": 1.88, "density_g_per_cm3": 5.58, "volume_Å3_per_atom": 17.8, "magnetic_order": "antiferromagnetic", "kind_of_order_is_decided_in_this_method": false, "net_moment_μB_per_formula_unit": 0.0, "dimensions_of_bonding": 3, "is_polar": false, "nearest_neighbours_Å": {"Co–Co": 2.21, "Zr–Co": 2.52, "Sc–Co": 2.77}, "neighbours": {"Sc": "6 Co at 2.77 to 2.95 Å, 4 Zr at 3.11 to 3.23 Å and 5 Sc (2 at 3.38, 1 at 3.41 and 2 at 3.50 Å)", "Zr": "4 Co (2 at 2.52 and 2 at 2.56 Å) and 8 Sc at 3.11 to 3.23 Å", "Co": "1 Co at 2.21 Å, 2 Zr at 2.52 and 2.56 Å and 6 Sc at 2.77 to 2.95 Å"}, "shortest_distances_of_other_pairs_Å": {"Zr–Zr": 3.92}, "lowest_mixture_of_other_formulas": [{"formula": "ScZrCo2", "space_group": "Fm-3m", "share_of_atoms": 0.8, "formation_energy_eV_per_atom": -0.344, "structure_is_from": "the Materials Project"}, {"formula": "Sc", "share_of_atoms": 0.2}], "energy_above_that_mixture_meV_per_atom": 151}, "structure": {"cell": {"a": 9.501, "b": 5.261, "c": 7.332, "beta": 103.76}, "sites": [["Sc", "8f", 0.1498, 0.1439, 0.1493], ["Zr", "4e", 0, 0.6319, 0.25], ["Co", "8f", 0.1456, 0.3431, 0.4981]], "relaxed_in": "r²SCAN", "before_relaxation": {"source": "a calculated one from the Alexandria database", "space_group": "C2/c", "cell": {"a": 9.486, "b": 5.259, "c": 7.403, "beta": 104.52}, "sites": [["Sc", "8f", 0.1498, 0.1487, 0.1502], ["Zr", "4e", 0, 0.6432, 0.25], ["Co", "8f", 0.1442, 0.3468, 0.4985]]}}, "notes_on_the_results": {"notes": ["The magnetic order is undecided, since the lowest states are too close to rank with confidence. DFT often gives a metal weak moments that the real one lacks, so this one's may not be real."]}, "run_times": {"relaxation_and_ground_state": ["The learned potential PET-OMat, first guess at the structure, which DFT may not use (10 atoms): 9 s on 4 vCPUs (Intel Xeon).", "r²SCAN single point, 3 runs (10 atoms): from 18 s (240 k-points, light settings) to 40 s (60 k-points, spin-polarised) on 4 vCPUs (AMD EPYC), summing to 80 s.", "r²SCAN single point, 11 runs: from 12 s (10 atoms, 480 k-points) to 49 s (10 atoms, 480 k-points, spin-polarised) on 16 vCPUs (AMD EPYC), summing to 5.3 min.", "r²SCAN relaxation, 4 runs (10 atoms): from 15 s (200 k-points, 6 steps) to 2.0 min (480 k-points, spin-polarised, 6 steps) on 16 vCPUs (AMD EPYC), summing to 3.5 min.", "r²SCAN single point with band energies, 2 runs (10 atoms, 480 k-points, spin-polarised): 63 s (bands at 362 k-points) and 67 s (bands at 363 k-points) on 16 vCPUs (AMD EPYC).", "Together these used 3.0 vCPU-hours."]}}